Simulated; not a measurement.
{"formula": "MnSi", "space_group": "P2_13", "property": "relaxed structure and ground state", "method": {"name": "PBEsol", "program": "VASP 6.6.1", "in_general": "The crystal is relaxed with density functional theory in VASP, a plane-wave PAW code, using PBEsol, a GGA functional, with spin. DFT starts from a learned potential's guess (PET-MAD or PET-OMat) where that lies near the starting structure, and from the starting structure too where the guess goes far. A few collinear magnetic orders are tried wherever a moment survives, and the relaxation keeps the starting symmetry unless such an order lowers it. All this is at 0 K, for perfectly ordered crystals, without zero-point energy, spin–orbit coupling, a Hubbard U or long-range dispersion forces. VASP gives the energies, forces and stresses, and our own optimiser moves the atoms and the cell, with the stress corrected for the finite cutoff."}, "values": {"volume_Å3_per_atom": 11.19, "density_g_per_cm3": 6.16, "formation_energy_eV_per_atom": -0.526, "band_gap_eV": 0.0, "magnetic_order": "ferromagnetic", "net_spin_moment_μB_per_formula_unit": 0.91, "largest_atomic_spin_moment_μB": 0.91}, "structure": {"cell": {"a": 4.474}, "sites": [["Mn", "4a", 0.1129, 0.1129, 0.1129], ["Si", "4a", 0.4046, 0.4046, 0.4046]], "relaxed_in": "PBEsol", "starting_structure": "a measured one from the Crystallography Open Database", "before_relaxation": {"space_group": "P2_13", "cell": {"a": 4.556}, "sites": [["Mn", "4a", 0.1119, 0.1119, 0.1119], ["Si", "4a", 0.4038, 0.4038, 0.4038]]}}, "measured": ["Measured at an unlisted temperature: a = 4.556 Å (Jørgensen and Rasmussen, Powder Diffraction, 1991; COD 9013972). The relaxed volume is 5.3% smaller. In the measured cell, the relaxed fractional coordinates put every atom within 0.01 Å of its measured place."], "notes_on_the_results": {"notes": ["Relaxed MnSi: space group P2_13, 8 atoms in the primitive cell, 11.19 Å³ per atom, 6.16 g/cm³", "Neighbours: Mn has 7 Si (1 at 2.26, 3 at 2.35 and 3 at 2.50 Å) and 6 Mn at 2.74 Å. Si has 7 Mn (1 at 2.26, 3 at 2.35 and 3 at 2.50 Å). The shortest Si–Si distance is 2.77 Å.", "Formation energy: −0.526 eV per atom, from α-Mn (space group I-43m, taken as ferrimagnetic, unlike the real metal) and Si (space group Fd-3m).", "Magnetism: ferromagnetic, with a net moment of 0.91 μB per formula unit (μ₀M = 0.474 T). The moments within atomic spheres, whose radii are about 0.4 of each atom's shortest bond and so grow with it, are Mn 0.91, Si −0.03 μB.", "This is the lowest state found from 14 collinear starts. On the structure relaxed from parallel spins, rougher runs with fewer k-points give the states these energies in meV per Mn, by the share of Mn–Mn pairs that are opposed: parallel, 0; 1/3 at 2.74 Å, 2/3 at 4.07 Å and 2/3 at 4.30 Å (0.7 μB on Mn), +23; half at 2.74 Å, half at 4.07 Å and half at 4.30 Å (0.6 μB on Mn), +25; 1/3 at 2.74 Å, 1/3 at 4.07 Å and 2/3 at 4.30 Å (0.4 to 0.9 μB on Mn), +25. With each relaxed and with the full k-points, the best other state lies 20 meV per Mn higher. The list leaves out further states, from +26 up.", "Band gap (PBEsol): none, so it is a metal. The density of states at the Fermi level, averaged over about 0.1 eV, is 0.69 per eV per atom. Its spin polarisation is 33%, in favour of the minority spin. It isn't a half-metal: the majority spin has a gap of 0.24 eV, but the Fermi level lies 0.08 eV below it."]}, "run_times": {"this_calculation": ["VASP, PBEsol single point, 10 runs (8 atoms): from 13 s (250 k-points, light settings) to 90 s (256 k-points, spin-polarised, light settings) on 16 vCPUs, summing to 9.1 min.", "VASP, PBEsol single point, 11 runs (16 atoms, spin-polarised): from 57 s (128 k-points, light settings) to 9.1 min (432 k-points) on 32 vCPUs, summing to 28 min.", "The learned potential PET-OMat, finite-difference Hessian to precondition DFT's relaxation, 3 runs: from 10 s (8 atoms) to 10 s (16 atoms) on 4 vCPUs, summing to 30 s.", "VASP, PBEsol relaxation (8 atoms, 250 k-points, spin-polarised, 3 steps): 66 s on 16 vCPUs (Intel Xeon).", "VASP, PBEsol relaxation, 2 runs (16 atoms, spin-polarised, 3 steps): 4.2 min (5×5×5 k-mesh) and 13 min (128 k-points) on 32 vCPUs.", "VASP, PBEsol single point with band energies (8 atoms, 864 k-points, bands at 141 k-points, spin-polarised): 1.9 min on 16 vCPUs (Intel Xeon).", "Together these used 27 vCPU-hours."]}}